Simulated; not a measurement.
{"formula": "K2Zr6O13", "space_group": "C2/m", "property": "electric field gradients and quadrupole couplings", "method": {"name": "r²SCAN", "program": "dft", "known_error": "In our tests on 74 crystals, 83 quadrupole couplings of various elements lay typically 10% from the measured ones, and within 25% four times in five, though small ones can be far off."}, "notes": ["The gradients are for atoms at rest. Vzz is the tensor's principal value of largest size. A coupling is the size of eQVzz/h, for the isotope's tabulated quadrupole moment Q (Stone, IAEA, INDC(NDS)-0833, 2021). A site's number counts its element's sites in the structure's order.", "The remaining notes are on the crystal's structure and ground state.", "The gap in r²SCAN is typically 20 to 30% too narrow, by our tests."], "caution": "Some of these results are doubtful; see the notes after them.", "structure": {"cell": {"a": 16.778, "b": 3.995, "c": 9.901, "beta": 98.94}, "sites": [["K", "4i", 0.4577, 0, 0.251], ["Zr", "4i", 0.1137, 0, 0.0929], ["Zr", "4i", 0.1682, 0, 0.434], ["Zr", "4i", 0.2291, 0, 0.7729], ["O", "2a", 0, 0, 0], ["O", "4i", 0.0752, 0, 0.2884], ["O", "4i", 0.1333, 0, 0.6162], ["O", "4i", 0.1603, 0, 0.9121], ["O", "4i", 0.2368, 0, 0.2453], ["O", "4i", 0.2931, 0, 0.5729], ["O", "4i", 0.3525, 0, 0.8823]], "relaxed_in": "r²SCAN", "starting_structure": "a guess, made by putting other elements into another crystal's structure, and relaxing or resizing it with learned potentials"}, "values": {"sites": {"K": {"Vzz_1e21_V_per_m2": 2.19, "asymmetry": 0.67, "Vzz_axis": "at 84° to its shortest bond (to O)", "isotope": "39K", "quadrupole_coupling_size_MHz": 3.2, "highest_NQR_line_MHz": 1.72}, "Zr1": {"Vzz_1e21_V_per_m2": -5.09, "asymmetry": 0.81, "isotope": "91Zr", "quadrupole_coupling_size_MHz": 21.7, "highest_NQR_line_MHz": 5.91}, "Zr2": {"Vzz_1e21_V_per_m2": -10.5, "asymmetry": 0.53, "isotope": "91Zr", "quadrupole_coupling_size_MHz": 44.6, "highest_NQR_line_MHz": 12.7}, "Zr3": {"Vzz_1e21_V_per_m2": -4.76, "asymmetry": 0.34, "isotope": "91Zr", "quadrupole_coupling_size_MHz": 20.3, "highest_NQR_line_MHz": 5.95}, "O1": {"Vzz_1e21_V_per_m2": 1.92, "asymmetry": 0.4, "isotope": "17O", "quadrupole_coupling_size_MHz": 1.19, "highest_NQR_line_MHz": 0.346}, "O2": {"Vzz_1e21_V_per_m2": -1.87, "asymmetry": 0.29, "isotope": "17O", "quadrupole_coupling_size_MHz": 1.16, "highest_NQR_line_MHz": 0.341}, "O3": {"Vzz_1e21_V_per_m2": -2.0, "asymmetry": 0.92, "isotope": "17O", "quadrupole_coupling_size_MHz": 1.24, "highest_NQR_line_MHz": 0.332}, "O4": {"Vzz_1e21_V_per_m2": -1.28, "asymmetry": 0.11, "isotope": "17O", "quadrupole_coupling_size_MHz": 0.793, "highest_NQR_line_MHz": 0.237}, "O5": {"Vzz_1e21_V_per_m2": -0.74, "asymmetry": 0.76, "isotope": "17O", "quadrupole_coupling_size_MHz": 0.461, "highest_NQR_line_MHz": 0.127}, "O6": {"Vzz_1e21_V_per_m2": 1.05, "asymmetry": 0.59, "isotope": "17O", "quadrupole_coupling_size_MHz": 0.648, "highest_NQR_line_MHz": 0.184}, "O7": {"Vzz_1e21_V_per_m2": -1.96, "asymmetry": 0.35, "isotope": "17O", "quadrupole_coupling_size_MHz": 1.21, "highest_NQR_line_MHz": 0.356}}}, "ground_state": {"method": "r²SCAN", "program": "dft", "energy_above_hull_meV_per_atom": 35, "magnetic_order": "none"}, "notes_on_the_results": {"notes": ["Where the asymmetry is near 1, Vzz's sign and axis say little."]}, "run_times": {"this_property": ["r²SCAN single point with electric field gradients (21 atoms, 120 k-points): 6 s on 16 vCPUs (AMD EPYC)."]}}